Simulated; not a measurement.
{"formula": "RbAuC2", "space_group": "P4/mmm", "property": "relaxed structure and formation energy", "method": {"name": "r²SCAN", "program": "dft", "known_error": "On alloys and other crystals with few anions or none in our tests, it missed measured formation enthalpies by 0.05 eV per atom and volumes by 1.5% on average. Its competing phases and elements may have used any of our builds. Put on one zero, their energies agreed within 0.13 meV per atom in nine of ten, but about one magnetic run in fifty ended in another state."}, "notes": ["A learned potential took the relaxation's first steps, and DFT finished it. No distortion of lower symmetry was looked for, except any that an order of spins or orbitals brings, so the crystal may be unstable against one.", "The values with spin–orbit coupling rest on a further run, with no atom moved. All the others leave it out.", "The hull is built from a list of measured and predicted phases of these elements, in the same method. Most of those were relaxed by a learned potential and then loosely by DFT, which in a few left the potential's cell as it was.", "In our tests the cohesive energies of 22 transition metals missed by 0.4 eV per atom on average, and a compound carries its elements' errors in proportion.", "The formation energy is relative to bcc Rb, fcc Au and graphite.", "Our list of phases has no other structure of this formula, so none was compared.", "In an intermetallic compound, boride, carbide or silicide of a transition metal, the gap in r²SCAN can be too wide as well as too narrow.", "With spin–orbit coupling a gap in r²SCAN is usually too narrow, so it needn't be nearer the real one than the gap without."], "values": {"formation_energy_eV_per_atom": 0.128, "energy_above_hull_meV_per_atom": 309, "cohesive_energy_eV_per_atom": 4.72, "band_gap_eV": 2.23, "gap_is_direct": false, "least_direct_gap_eV": 2.34, "density_g_per_cm3": 4.86, "volume_Å3_per_atom": 26.2, "magnetic_order": "none", "formation_energy_with_spin_orbit_eV_per_atom": 0.127, "band_gap_with_spin_orbit_eV": 1.85, "least_direct_gap_with_spin_orbit_eV": 1.96, "dimensions_of_bonding": 3, "is_polar": false, "nearest_neighbours_Å": {"C–C": 1.24, "Au–C": 1.98, "Rb–C": 3.24}, "neighbours": {"Rb": "8 C at 3.24 Å", "Au": "2 C at 1.98 Å (180° apart)", "C": "1 C at 1.24 Å, 1 Au at 1.98 Å (C–C–Au 180°) and 4 Rb at 3.24 Å"}, "lowest_mixture_of_other_formulas": [{"formula": "RbC8", "space_group": "Fddd", "share_of_atoms": 0.562, "formation_energy_eV_per_atom": -0.06, "structure_is_from": "the Materials Project"}, {"formula": "Rb2Au3", "space_group": "Immm", "share_of_atoms": 0.312, "formation_energy_eV_per_atom": -0.341, "structure_is_from": "the Materials Project"}, {"formula": "RbAu", "space_group": "Cmcm", "share_of_atoms": 0.125, "formation_energy_eV_per_atom": -0.326, "structure_is_from": "Alexandria"}], "energy_above_that_mixture_meV_per_atom": 309}, "structure": {"cell": {"a": 4.493, "c": 5.191}, "sites": [["Rb", "1a", 0, 0, 0], ["Au", "1d", 0.5, 0.5, 0.5], ["C", "2h", 0.5, 0.5, 0.1194]], "relaxed_in": "r²SCAN", "before_relaxation": {"source": "a calculated one from the Materials Project", "space_group": "P4/mmm", "cell": {"a": 4.581, "c": 5.242}, "sites": [["Rb", "1a", 0, 0, 0], ["Au", "1d", 0.5, 0.5, 0.5], ["C", "2h", 0.5, 0.5, 0.1191]]}}, "notes_on_the_results": {"notes": ["The RbAu in the mixture lies 24 meV per atom below a measured form, which is in space group Pm-3m (COD 1517938).", "The relaxed crystal is itself among the listed phases, one from the Materials Project, and the Materials Project or the COD lists a sample in its space group.", "No moments survive from a start with parallel spins.", "The band gap is indirect, from Z to A. The least direct gap lies at A."]}, "run_times": {"relaxation_and_ground_state": ["r²SCAN single point, 3 runs (4 atoms): from 4 s (54 k-points) to 7 s (360 k-points) on 4 vCPUs (AMD EPYC), summing to 17 s.", "r²SCAN relaxation (4 atoms, 5×5×5 k-mesh, 5 steps): 8 s on 4 vCPUs (AMD EPYC).", "r²SCAN single point with band energies, 2 runs (4 atoms, 5×5×5 k-mesh): 5 s (bands at 20 k-points) and 6 s (bands at 80 k-points) on 4 vCPUs (AMD EPYC).", "r²SCAN+SOC single point with band energies (4 atoms, 54 k-points, bands at 9 k-points): 5 s on 4 vCPUs (AMD EPYC).", "r²SCAN+SOC single point with band energies (4 atoms, 54 k-points, with a search for the band edges over many further k-points): 4 s on 16 vCPUs (AMD EPYC).", "Together these used 3.8 vCPU-minutes."]}}